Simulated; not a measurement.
{"material": "amorphous Ta₆₇Ga₁₉Ba₁₄ oxide", "nominal_atomic_percent": {"Ba": 4.52, "Ga": 6.13, "O": 67.74, "Ta": 21.61}, "how_its_cells_were_made": "The learned potential PET-MAD-S 1.6 cooled 6 melts of about 101 atoms (starting temperature 3900 to 4500 K) at 85 to 99 K/ps, with its pressure corrected to DFT's, to 45% of their starting temperature, and then to 300 K in a few ps. VASP, in r²SCAN+rVV10 without spin, then relaxed each glass's atoms and volume at 0 K. Springs kept the hot anions from pairing. So fast a quench leaves more disorder than a real glass has, and the composition may really crystallise or unmix.", "cell": "Number 6 of 6. One cell's values scatter about the glass's.", "atoms_in_the_cell": {"Ba": 4, "Ga": 6, "O": 68, "Ta": 22}, "structure": {"method": "A learned potential's quench, last relaxed in r²SCAN+rVV10 by our DFT code.", "cubic_cell_side_angstrom": 11.226, "positions_angstrom": {"Ba": [[8.35, 8.54, 4.96], [8.24, 4.22, 6.12], [2.29, 11.05, 2.56], [5.36, 0.67, 0.2]], "Ga": [[3.77, 3.77, 10.06], [8.36, 7.3, 8.5], [0.21, 1.89, 0.01], [5.35, 2.96, 3.19], [8.25, 1.04, 9.57], [0.73, 7.62, 4.19]], "O": [[5.29, 1.49, 4.56], [9.32, 6.97, 6.85], [1.58, 2.42, 3.75], [1.68, 9.26, 4.39], [2.38, 3.89, 8.7], [8.55, 2.71, 8.83], [10.73, 0.15, 11.22], [6.28, 6.46, 0.96], [5.67, 8.97, 0.61], [10.33, 3.48, 4.86], [4.86, 6.91, 3.46], [7.35, 8.63, 7.55], [0.85, 1.49, 9.54], [10.07, 3.05, 11.12], [0.61, 4.48, 1.89], [11.01, 9.59, 7.63], [2.99, 4.74, 3.28], [8.52, 10.83, 3.26], [7.48, 7.81, 10.03], [4.65, 9.51, 6.81], [11.21, 0.38, 5.27], [8.21, 5.45, 8.79], [5.0, 5.2, 9.76], [1.56, 1.89, 1.16], [4.44, 6.96, 6.03], [2.8, 10.8, 5.71], [2.46, 7.0, 4.53], [11.06, 10.01, 2.43], [7.71, 6.03, 4.26], [5.63, 0.37, 7.54], [6.05, 4.34, 1.97], [6.51, 10.61, 5.3], [2.77, 4.73, 6.16], [9.11, 4.43, 2.15], [10.61, 5.57, 10.73], [6.96, 8.08, 2.71], [0.49, 6.09, 6.15], [1.48, 0.06, 7.79], [8.57, 9.69, 0.74], [0.41, 7.29, 1.0], [2.49, 7.46, 10.53], [3.59, 1.65, 6.77], [7.99, 1.38, 0.15], [6.99, 10.9, 9.48], [9.63, 0.11, 8.81], [8.9, 6.92, 1.16], [9.87, 1.62, 2.12], [2.87, 4.27, 0.35], [4.35, 9.48, 4.27], [5.34, 3.1, 11.13], [10.71, 6.67, 3.35], [5.74, 10.77, 2.57], [10.92, 8.58, 5.51], [8.1, 1.73, 5.26], [1.11, 6.43, 8.54], [3.52, 8.69, 1.77], [4.84, 9.0, 9.42], [7.08, 2.14, 2.63], [3.05, 10.41, 11.03], [0.55, 9.22, 10.15], [7.92, 4.17, 11.07], [1.09, 2.81, 6.8], [3.91, 2.35, 2.27], [10.71, 4.32, 8.16], [3.64, 1.91, 9.53], [5.45, 4.51, 4.38], [1.92, 8.5, 6.89], [10.2, 7.6, 9.09]], "Ta": [[5.23, 9.0, 2.63], [10.49, 5.78, 1.7], [6.42, 6.0, 2.99], [3.75, 8.77, 11.03], [3.39, 8.48, 5.63], [3.76, 5.53, 4.8], [4.68, 0.19, 5.94], [11.05, 7.58, 7.29], [9.43, 4.25, 9.58], [6.14, 4.76, 11.18], [0.55, 7.3, 10.39], [8.56, 2.77, 1.4], [0.96, 10.17, 6.08], [6.06, 9.79, 8.26], [9.72, 10.89, 1.69], [2.38, 1.87, 8.18], [2.32, 3.5, 1.94], [0.37, 2.27, 5.09], [7.2, 0.7, 4.13], [7.57, 8.08, 0.6], [0.09, 10.84, 9.26], [1.22, 4.83, 7.4]]}}, "density": {"method": "The volume that VASP's r²SCAN+rVV10 gave after the learned potential's quench.", "known_error": "It was 4% from the measured density (root mean square) in 45 oxide glasses and dense films.", "g_per_cm3": 7.09}, "thermal_conductivity": {"method": "Calculated by the harmonic theory of Allen and Feldman, in r²SCAN+rVV10 without spin, by our plane-wave PAW DFT code. That relaxed the cell's atoms again at its volume, to 0.003 eV/Å, and found its force constants by perturbation theory, at 500 eV and Γ. They were interpolated to 4×4×4 wavevectors, with the long-ranged forces of the Born charges. A mode's diffusivity sums its couplings to the others by the heat flux, and we gave that sum's delta function a Gaussian's standard deviation of 1.1 meV, which is four spacings of the lower half of the modes. The modes have Bose–Einstein statistics, and the structure is frozen at every temperature. Anharmonicity, the long free paths of sound waves, any electrons' heat and a film's interfaces are left out.", "known_error": "It usually reads low, and it failed its check on films. For about 55 bulk oxide glasses at room temperature, it gave a median 0.8 of the measured value, and 0.65 to 1.1 for eight in ten. About a quarter of those were measured as diffusivities, which we multiplied by our own heat capacities. For 19 oxide and nitride films the median was 0.8 too, but that range was 0.5 to 1.6, and it predicted the changes between one laboratory's films no better than assuming none. In–Zn and In–Ga–Zn oxides read 0.45 to 0.75, and no oxide of Hf or Zr could be checked. Other temperatures are nearly unchecked, and the cold values can be much lower still, as Si₃N₄'s was at 100 K.", "at_300_k_w_per_m_k": 0.657, "along_x_y_and_z_at_300_k_w_per_m_k": [0.65, 0.69, 0.63], "by_temperature_w_per_m_k": {"100 K": 0.353, "150 K": 0.467, "200 K": 0.55, "250 K": 0.611, "300 K": 0.657, "400 K": 0.716, "500 K": 0.751, "600 K": 0.772}}, "dielectric_response": {"method": "Perturbation theory in r²SCAN+rVV10 by our DFT code, on a shifted 2×2×2 mesh, with the ions' part from the harmonic modes at Γ. One soft mode can dominate that part in a cell.", "known_error": "These weren't themselves checked against measurements. In 356 oxide cells both constants were a median 2% above those of a method in VASP, whose static constant erred by about 25% against measured oxides. That one was 1.6 to 1.8 times too high for five of nine films with much La or Zr, and only 0.4 to 0.6 of the four highest measured constants, those of Nb₂O₅, SrTa₂O₆, LaLuO₃ and a bismuth borate.", "electronic_dielectric_constant": 3.95, "static_dielectric_constant": 16.8, "mean_born_charges_e": {"Ba": 2.91, "Ga": 3.34, "O": -2.31, "Ta": 5.7}}, "run_times": ["r²SCAN+rVV10 relaxation, perturbation theory with a field and Allen–Feldman sums in our DFT code (100 atoms): 580 s on 16 vCPUs (AMD EPYC)."]}